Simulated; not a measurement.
{"formula": "NaTl2GdF6", "space_group": "I4/m", "property": "magnetic ordering temperature, exchange couplings and magnons", "method": {"name": "r²SCAN fit to collinear orders' energies, with a classical Monte Carlo", "program": "The DFT code and UppASD 6.0.2", "known_error": "Our tests had too few crystals with such spins to give its error."}, "notes": ["These values belong to the calculated collinear order, which may well not be the real one, and another order would have others.", "The couplings are from the energies of collinear orders, with the relaxed crystal held. 14 runs were made, in cells of up to 40 atoms. The k-meshes have 16 to 36 points.", "The values leave out spin–orbit coupling.", "The remaining notes are on the crystal's structure and ground state.", "Without spin–orbit coupling, the gap in r²SCAN of a halide of Tl or Pb is typically about 10% too narrow.", "With spin–orbit coupling a gap in r²SCAN is usually too narrow, so it needn't be nearer the real one than the gap without.", "r²SCAN can choose the wrong magnetic order, or give one to a crystal that really has none."], "caution": "The crystal's structure or ground state is in some doubt; see the notes after the results.", "structure": {"cell": {"a": 6.219, "c": 9.008}, "sites": [["Na", "2a", 0, 0, 0], ["Tl", "4d", 0, 0.5, 0.25], ["Gd", "2b", 0, 0, 0.5], ["F", "4e", 0, 0, 0.254], ["F", "8h", 0.2013, 0.3059, 0]], "relaxed_in": "r²SCAN", "starting_structure": "a calculated one, made by putting other elements into a structure from the Materials Project or the Crystallography Open Database and relaxing it with the learned potential PET-OMat"}, "values": {"curie_temperature_K": null}, "ground_state": {"method": "r²SCAN", "program": "dft", "energy_above_hull_meV_per_atom": 58, "magnetic_order": "ferromagnetic", "kind_of_order_is_decided_in_this_method": false}, "notes_on_the_results": {"notes": ["They are fitted to E = −Σ J e·e over pairs of unit vectors, so a positive J favours parallel spins. There are 4 couplings, out to 9.0 Å, which take in those of longer bonds. Of the couplings, 2 are too small to tell from none, and taken as none. The fit misses the energies by 0.00 meV per spin, where those energies span 0.00 meV per spin. The spins are Gd 7.0 μB, by the orders' net moments.", "No coupling reaches 0.01 meV, so its spins are as good as free, and there are no values.", "The remaining notes are on the crystal's structure and ground state.", "The magnetic order is undecided, since the lowest states are too close to rank with confidence."]}, "run_times": {"this_property": ["r²SCAN single point, 10 runs (spin-polarised): from 9 s (20 atoms, 32 k-points) to 26 s (40 atoms, 16 k-points) on 16 vCPUs (Intel Xeon), summing to 2.5 min.", "r²SCAN single point, 4 runs (20 atoms, spin-polarised): from 25 s to 31 s (both of those: 30 k-points) on 4 vCPUs (Intel Xeon), summing to 1.8 min.", "Together these used 47 vCPU-minutes."]}}